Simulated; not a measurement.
{"formula": "C8H16N2O12Se2V2", "space_group": "P-1", "property": "electric field gradients and quadrupole couplings", "method": {"name": "r²SCAN+rVV10", "program": "dft", "known_error": "In our tests on 74 crystals, none a known magnet or with a U, 83 quadrupole couplings lay typically 10% from the measured ones, but small ones can be far off, and in four salts with nearly degenerate d orbitals Fe's Mössbauer splittings were mostly 1.6 to 3 times too large."}, "notes": ["The gradients are for atoms at rest. Vzz is the tensor's principal value of largest size. A coupling is the size of eQVzz/h, for the isotope's tabulated quadrupole moment Q (Stone, IAEA, INDC(NDS)-0833, 2021). A site's number counts its element's sites in the structure's order.", "The gradients are those of the magnetic state, whose order, uneven filling of the orbitals or slight distortion can give a site a gradient or an asymmetry that the structure's symmetry forbids. Where it makes a site's atoms differ, the largest is given. An NQR line leaves out the hyperfine field of that order, which would split it.", "Our tests had no ²H, and no ¹⁴N in a molecule. Where water or a CH₃, NH₃ or NH₄ group turns, a measured coupling is an average, and can be far smaller.", "The remaining notes are on the crystal's structure and ground state.", "Without a U, the gap in r²SCAN+rVV10 of a compound with moments on an open d shell can be several times too narrow.", "r²SCAN+rVV10 can choose the wrong magnetic order, or give one to a crystal that really has none."], "caution": "Some of these results are doubtful; see the notes after them.", "structure": {"cell": {"a": 6.232, "b": 7.753, "c": 9.117, "alpha": 89.44, "beta": 105.49, "gamma": 105.82}, "sites": [["N", "2i", 0.0977, 0.0277, 0.1654], ["H", "2i", 0.0207, 0.1533, 0.6796], ["H", "2i", 0.0267, 0.7633, 0.0794], ["H", "2i", 0.0708, 0.08, 0.3841], ["H", "2i", 0.1508, 0.8348, 0.8464], ["H", "2i", 0.2196, 0.152, 0.1774], ["H", "2i", 0.2826, 0.967, 0.3792], ["H", "2i", 0.2637, 0.067, 0.9055], ["H", "2i", 0.3245, 0.8861, 0.1287], ["V", "2i", 0.3284, 0.6101, 0.7056], ["C", "2i", 0.108, 0.9752, 0.3247], ["C", "2i", 0.1322, 0.9437, 0.9116], ["C", "2i", 0.1488, 0.8931, 0.0739], ["C", "2i", 0.4762, 0.4025, 0.9712], ["O", "2i", 0.0271, 0.5233, 0.7538], ["O", "2i", 0.2297, 0.4421, 0.5248], ["O", "2i", 0.3216, 0.8009, 0.639], ["O", "2i", 0.3384, 0.3712, 0.277], ["O", "2i", 0.3788, 0.3607, 0.8334], ["O", "2i", 0.4604, 0.7028, 0.9301], ["Se", "2i", 0.2517, 0.5312, 0.3553]], "relaxed_in": "r²SCAN+rVV10", "starting_structure": "a measured one from the Crystallography Open Database"}, "values": {"sites": {"N": {"Vzz_1e21_V_per_m2": -2.29, "asymmetry": 0.13, "isotope": "14N", "quadrupole_coupling_size_MHz": 1.13, "highest_NQR_line_MHz": 0.886}, "H1": {"Vzz_1e21_V_per_m2": 2.67, "asymmetry": 0.08, "isotope": "2H", "quadrupole_coupling_size_MHz": 0.184, "highest_NQR_line_MHz": 0.142}, "H2": {"Vzz_1e21_V_per_m2": 2.58, "asymmetry": 0.06, "isotope": "2H", "quadrupole_coupling_size_MHz": 0.178, "highest_NQR_line_MHz": 0.136}, "H3": {"Vzz_1e21_V_per_m2": 2.7, "asymmetry": 0.1, "isotope": "2H", "quadrupole_coupling_size_MHz": 0.186, "highest_NQR_line_MHz": 0.145}, "H4": {"Vzz_1e21_V_per_m2": 2.66, "asymmetry": 0.08, "isotope": "2H", "quadrupole_coupling_size_MHz": 0.184, "highest_NQR_line_MHz": 0.142}, "H5": {"Vzz_1e21_V_per_m2": 2.61, "asymmetry": 0.05, "isotope": "2H", "quadrupole_coupling_size_MHz": 0.18, "highest_NQR_line_MHz": 0.137}, "H6": {"Vzz_1e21_V_per_m2": 2.73, "asymmetry": 0.08, "isotope": "2H", "quadrupole_coupling_size_MHz": 0.189, "highest_NQR_line_MHz": 0.145}, "H7": {"Vzz_1e21_V_per_m2": 2.61, "asymmetry": 0.07, "isotope": "2H", "quadrupole_coupling_size_MHz": 0.181, "highest_NQR_line_MHz": 0.139}, "H8": {"Vzz_1e21_V_per_m2": 2.66, "asymmetry": 0.06, "isotope": "2H", "quadrupole_coupling_size_MHz": 0.184, "highest_NQR_line_MHz": 0.141}, "V": {"Vzz_1e21_V_per_m2": 3.7, "asymmetry": 0.13, "Vzz_axis": "towards a neighbouring O", "isotope": "51V", "quadrupole_coupling_size_MHz": 4.65, "highest_NQR_line_MHz": 0.995}, "C1": {"Vzz_1e21_V_per_m2": 4.45, "asymmetry": 0.01}, "C2": {"Vzz_1e21_V_per_m2": 3.91, "asymmetry": 0.48}, "C3": {"Vzz_1e21_V_per_m2": 3.59, "asymmetry": 0.28}, "C4": {"Vzz_1e21_V_per_m2": 3.44, "asymmetry": 0.37}, "O1": {"Vzz_1e21_V_per_m2": 14.1, "asymmetry": 0.28, "isotope": "17O", "quadrupole_coupling_size_MHz": 8.73, "highest_NQR_line_MHz": 2.58}, "O2": {"Vzz_1e21_V_per_m2": 13.3, "asymmetry": 0.29, "isotope": "17O", "quadrupole_coupling_size_MHz": 8.25, "highest_NQR_line_MHz": 2.43}, "O3": {"Vzz_1e21_V_per_m2": -3.42, "asymmetry": 0.42, "isotope": "17O", "quadrupole_coupling_size_MHz": 2.12, "highest_NQR_line_MHz": 0.615}, "O4": {"Vzz_1e21_V_per_m2": 13.9, "asymmetry": 0.35, "isotope": "17O", "quadrupole_coupling_size_MHz": 8.63, "highest_NQR_line_MHz": 2.53}, "O5": {"Vzz_1e21_V_per_m2": -11.9, "asymmetry": 0.41, "isotope": "17O", "quadrupole_coupling_size_MHz": 7.38, "highest_NQR_line_MHz": 2.15}, "O6": {"Vzz_1e21_V_per_m2": -10.1, "asymmetry": 0.91, "isotope": "17O", "quadrupole_coupling_size_MHz": 6.24, "highest_NQR_line_MHz": 1.67}, "Se": {"Vzz_1e21_V_per_m2": -34.3, "asymmetry": 0.09}}}, "ground_state": {"method": "r²SCAN+rVV10", "program": "dft", "energy_above_hull_meV_per_atom": 217, "magnetic_order": "antiferromagnetic"}, "notes_on_the_results": {"notes": ["By Löwdin's projections, V's d orbitals hold 3.28 electrons, and dxy + dx²−y² − (dxz + dyz)/2 − dz² is +0.29, with z along the axis of Vzz. These counts move charge from anions to cations, so they compare only between sites with like neighbours, and to about 0.03 electron. A positive imbalance makes Vzz more positive, but uneven p orbitals, which aren't counted, often outweigh it.", "Where the asymmetry is near 1, Vzz's sign and axis say little."]}, "run_times": {"this_property": ["r²SCAN+rVV10 single point with electric field gradients (84 atoms, 48 k-points, spin-polarised): 1.7 min on 16 vCPUs (AMD EPYC).", "r²SCAN+rVV10 single point (84 atoms, 48 k-points, spin-polarised): 2.5 min on 16 vCPUs (AMD EPYC).", "Together these used 67 vCPU-minutes."]}}